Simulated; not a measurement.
{"what": "Decomposition of CH3C(CH2)NH2 in the gas", "formula": "C3H7N", "about": "The first step by which one uncharged molecule falls into two, in the gas, which competes with atomic layer deposition. Routes of several steps, chains of radicals, reactions between molecules and those on surfaces weren't searched, and any of them can be far faster. The molecule is a precursor, a co-reactant or a possible by-product of a cycle that deposits a conductor, and may never have been made. Formulas show which atoms are joined, and no multiple bonds.", "method": {"program": "The DFT code, in Gaussian basis sets, with all electrons and scalar relativity (X2C), but for the values that are marked as in plane waves.", "search": "The learned potential OrbMol-v2 searched each species' shapes, conformers and spins. It also ranked the breaking of every bond outside a ring, and the usual eliminations, in which an atom or group moves through a ring of up to six to another that then leaves. It sought the saddles of up to six with low products. DFT followed the loss of each ligand from a metal, and what the potential found likeliest of the rest. Retro-ene steps, those that break two bonds of a ring, and most within one alkyl group weren't searched.", "structures": "The lowest few forms of each low spin, and the saddles, were relaxed in PBE0-D3(BJ), which also gave the harmonic vibrations. That used x2c-TZVPPall on C and H, and the energies' basis on other atoms.", "energies": "Single points on those structures, each with a search for lower electronic states, in x2c-TZVPPall (quadruple zeta from K on) with added diffuse functions, and with no counterpoise correction. Open shells are unrestricted, and so is a singlet where that lowers it. Each species has the spin that is lowest in ωB97M-V, which is the main method, and a saddle has the molecule's. ωB97M(2) is a double hybrid, which can fail badly for a partly filled d shell.", "CCSD(T)": "On restricted Hartree–Fock orbitals, in x2c-TZVPPall, plus MP2's change on going to x2c-QZVPPall with added diffuse functions. Hf to Hg instead have cc-pwCVTZ-PP and cc-pwCVQZ-PP, with core potentials. The valence is correlated, with any shells just under it. It isn't extrapolated to a complete basis.", "plane_waves": "Four functionals that are used on metals' surfaces are shown for comparison, and enter no rate. They are PAW single points on the same structures and spins, with 10 Å or more between periodic images, and cutoffs centred on 510 or 570 eV. RPBE has no dispersion, and optB88-vdW is close kin to rev-vdW-DF2, so their agreement shows little.", "thermal_terms": "An ideal gas of rigid rotors with unscaled harmonic vibrations, in one conformer. The entropy of modes under about 100 cm⁻¹ is damped by Grimme's formula. All the methods share these terms, and the spin–orbit shift.", "charges_and_bond_orders": "Intrinsic charges come from the DFT code's own form of intrinsic atomic orbitals, and bond orders are Wiberg–Mayer indices in similar orbitals.", "rates": "A channel with a saddle has transition-state theory's rate, with no tunnelling. One without is a rough ceiling, as no path was calculated: the equilibrium constant, times the rate at which its products would rejoin at every collision of hard spheres 5 Å across. That ceiling and kT/h cap every channel. A barrier to rejoining, a change of spin or the need to line up can make the real rate lower by powers of ten. Each is then slowed to 100 Pa of N2 by Lindemann and Hinshelwood's formula, with strong collisions and harmonic states. They're forward rates alone, and an error of 10 kJ/mol changes one 8-fold at 300 °C. The shared entropies' error can be tenfold too, and isn't in the spread."}, "check_against_measurements": "On 36 measured main-group bond enthalpies (nearly all to H, halogens or alkyls, and none of them to Ga or In), ωB97M-V is off by a mean of 10 kJ/mol (3.1%), and passes the marks that were set beforehand. Against 5 measured rates of silanes' and aluminium alkyls' eliminations at high pressure, the rates were off by a mean factor of 18.1 in ωB97M-V, 19.8 in PBE0-D3(BJ) and 86.0 in r²SCAN-D4. As free-energy barriers, in ωB97M-V, 8 differences between them of over 0.2 eV (0.68 on average) were 29% off, and 100% had the right sign. So ωB97M-V missed our pass mark (tenfold, with differences under 50% off and 85% right in sign). No transition metal's rate was checked, nor the slowing at low pressure.", "searched": {"starts_of_the_molecule": 32, "channels_ranked_by_the_learned_potential": 8, "saddles_sought": 2, "saddles_that_it_found": 0}, "doubts": ["A molecule with a ring or a multiple bond often falls apart fastest by a shift of hydrogen, a retro-ene step or its ring's opening, which the total lacks.", "Some of these results are doubtful; see the notes after them."], "channels": [{"reaction": "CH3C(CH2)NH2 → CH3C(CH2)NH + H", "how": "a covalent bond breaks", "products_less_the_molecule": {"enthalpy_at_298_K_kJ_per_mol": {"ωB97M-V": 374.9, "PBE0-D3(BJ)": 362.7, "r²SCAN-D4": 353.9, "ωB97M(2)": 375.7, "CCSD(T)": 371.6}, "agreement": "They agree on its sign, and span 22 kJ/mol, or 6% of ωB97M-V's.", "the_same_in_plane_waves": {"rev-vdW-DF2": 371.2, "r²SCAN+rVV10": 353.7, "optB88-vdW": 364.5, "RPBE": 344.4}, "PBE0-D3(BJ)_entropy_at_298_K_and_1_bar_J_per_mol_K": 115}, "ceiling_on_the_forward_rate_at_300_°C": {"log10_per_s_in_100_Pa_of_N2": {"ωB97M-V": -17.6, "PBE0-D3(BJ)": -16.5, "r²SCAN-D4": -15.7, "ωB97M(2)": -17.7, "CCSD(T)": -17.3}, "in_ωB97M-V": {"at_high_pressure": {"log10_per_s": -17.6, "Arrhenius_energy_kJ_per_mol": 375, "log10_of_the_prefactor_per_s": 16.5}, "log10_of_the_share_of_10_Pa_of_this_reactant_that_this_step_alone_would_split_at_equilibrium": -12.1}}}, {"reaction": "CH3C(CH2)NH2 → CH2C(CH2)NH2 + H", "how": "a covalent bond breaks", "products_less_the_molecule": {"enthalpy_at_298_K_kJ_per_mol": {"ωB97M-V": 375.8, "PBE0-D3(BJ)": 359.9, "r²SCAN-D4": 351.7, "ωB97M(2)": 378.8, "CCSD(T)": 374.6}, "agreement": "They agree on its sign, and span 27 kJ/mol, or 7% of ωB97M-V's.", "the_same_in_plane_waves": {"rev-vdW-DF2": 368.1, "r²SCAN+rVV10": 351.8, "optB88-vdW": 363.7, "RPBE": 346.8}, "PBE0-D3(BJ)_entropy_at_298_K_and_1_bar_J_per_mol_K": 110}, "ceiling_on_the_forward_rate_at_300_°C": {"log10_per_s_in_100_Pa_of_N2": {"ωB97M-V": -17.7, "PBE0-D3(BJ)": -16.3, "r²SCAN-D4": -15.6, "ωB97M(2)": -18.0, "CCSD(T)": -17.6}, "in_ωB97M-V": {"at_high_pressure": {"log10_per_s": -17.7, "Arrhenius_energy_kJ_per_mol": 379, "log10_of_the_prefactor_per_s": 16.8}, "log10_of_the_share_of_10_Pa_of_this_reactant_that_this_step_alone_would_split_at_equilibrium": -12.1}}}, {"reaction": "CH3C(CH2)NH2 → CH2CCH2 + NH3", "how": "an elimination", "products_less_the_molecule": {"enthalpy_at_298_K_kJ_per_mol": {"ωB97M-V": 129.7, "PBE0-D3(BJ)": 143.9, "r²SCAN-D4": 133.5, "ωB97M(2)": 133.8, "CCSD(T)": 127.7}, "agreement": "They agree on its sign, and span 16 kJ/mol, or 12% of ωB97M-V's.", "the_same_in_plane_waves": {"rev-vdW-DF2": 127.6, "r²SCAN+rVV10": 136.7, "optB88-vdW": 123.9, "RPBE": 101.6}, "PBE0-D3(BJ)_entropy_at_298_K_and_1_bar_J_per_mol_K": 138}, "saddle": "In 48 tries the learned potential found no saddle that joins these, which doesn't show that there is none. It has no rate."}, {"reaction": "CH3C(CH2)NH2 → CH3CCH + NH3", "how": "an elimination", "products_less_the_molecule": {"enthalpy_at_298_K_kJ_per_mol": {"ωB97M-V": 133.2, "PBE0-D3(BJ)": 153.5, "r²SCAN-D4": 146.3, "ωB97M(2)": 128.2, "CCSD(T)": 124.2}, "agreement": "They agree on its sign, and span 29 kJ/mol, or 22% of ωB97M-V's.", "the_same_in_plane_waves": {"rev-vdW-DF2": 141.9, "r²SCAN+rVV10": 149.0, "optB88-vdW": 137.8, "RPBE": 115.5}, "PBE0-D3(BJ)_entropy_at_298_K_and_1_bar_J_per_mol_K": 142}, "saddle": "In 48 tries the learned potential found no saddle that joins these, which doesn't show that there is none. It has no rate."}], "these_channels_together": {"conditions": "10 Pa of the vapour in 100 Pa of N2. In ωB97M-V at 300 °C the fastest is CH3C(CH2)NH2 → CH3C(CH2)NH + H, which has only a ceiling. It's for single molecules, with no oligomer counted.", "fastest_of_them_at_300_°C": {"ωB97M-V": "CH3C(CH2)NH2 → CH3C(CH2)NH + H", "PBE0-D3(BJ)": "CH3C(CH2)NH2 → CH2C(CH2)NH2 + H", "r²SCAN-D4": "CH3C(CH2)NH2 → CH2C(CH2)NH2 + H", "ωB97M(2)": "CH3C(CH2)NH2 → CH3C(CH2)NH + H", "CCSD(T)": "CH3C(CH2)NH2 → CH3C(CH2)NH + H"}, "log10_of_the_ceiling_on_the_forward_rate_per_s": {"100 °C": {"ωB97M-V": -35.7, "PBE0-D3(BJ)": -33.7, "r²SCAN-D4": -32.6, "ωB97M(2)": -35.9, "CCSD(T)": -35.3}, "200 °C": {"ωB97M-V": -24.6, "PBE0-D3(BJ)": -23.1, "r²SCAN-D4": -22.1, "ωB97M(2)": -24.8, "CCSD(T)": -24.3}, "300 °C": {"ωB97M-V": -17.4, "PBE0-D3(BJ)": -16.1, "r²SCAN-D4": -15.3, "ωB97M(2)": -17.5, "CCSD(T)": -17.1}, "400 °C": {"ωB97M-V": -12.3, "PBE0-D3(BJ)": -11.2, "r²SCAN-D4": -10.5, "ωB97M(2)": -12.4, "CCSD(T)": -12.1}}, "spread_across_methods_in_powers_of_ten": {"100 °C": 3.3, "200 °C": 2.6, "300 °C": 2.2, "400 °C": 1.9}, "°C_at_which_the_ceiling_on_the_forward_rate_reaches_0.01_per_s": {"ωB97M-V": 760, "PBE0-D3(BJ)": 725, "r²SCAN-D4": 700, "ωB97M(2)": 765, "CCSD(T)": 755}, "°C_at_which_CH3C(CH2)NH2 → CH3C(CH2)NH + H_alone_would_split_1%_of_10_Pa_of_its_reactant_at_equilibrium": {"ωB97M-V": "over 800", "PBE0-D3(BJ)": "over 800", "r²SCAN-D4": "over 800", "ωB97M(2)": "over 800", "CCSD(T)": "over 800"}}, "species": [{"species": "CH3C(CH2)NH2", "spin_in_ωB97M-V": "singlet", "in_PBE0-D3(BJ)": {"bond_lengths_Å": {"C–H": [1.08, 1.09], "C–C": [1.33, 1.49], "C–N": [1.39], "N–H": [1.01]}, "dipole_moment_D": 1.51, "highest_filled_level_eV": -5.95, "orbital_gap_eV": 5.69, "zero_point_energy_kJ_per_mol": 255.4, "entropy_at_298_K_J_per_mol_K": 297, "atoms_Å": "C 0.000 0.000 0.000; H 0.513 -0.295 0.904; H -0.455 0.983 -0.025; C -0.040 -0.819 -1.054; C 0.581 -2.177 -1.044; H 1.035 -2.392 -0.079; H -0.169 -2.949 -1.249; H 1.347 -2.255 -1.819; N -0.596 -0.467 -2.277; H -1.204 0.335 -2.260; H -0.985 -1.228 -2.809"}}, {"species": "CH3C(CH2)NH", "spin_in_ωB97M-V": "doublet", "in_PBE0-D3(BJ)": {"bond_lengths_Å": {"C–H": [1.08, 1.09], "C–C": [1.41, 1.5], "C–N": [1.3], "N–H": [1.02]}, "atoms_Å": "C 0.000 0.000 0.000; H 0.939 -0.540 -0.029; H -0.396 0.282 0.968; C -0.674 0.318 -1.194; C -1.972 1.069 -1.115; H -2.705 0.516 -0.523; H -1.830 2.039 -0.634; H -2.369 1.225 -2.116; N -0.228 -0.005 -2.378; H 0.656 -0.506 -2.286"}}, {"species": "H", "spin_in_ωB97M-V": "doublet"}, {"species": "CH2C(CH2)NH2", "spin_in_ωB97M-V": "doublet", "in_PBE0-D3(BJ)": {"bond_lengths_Å": {"C–H": [1.08], "C–C": [1.39], "C–N": [1.4], "N–H": [1.01]}, "atoms_Å": "C 0.000 0.000 0.000; H 0.246 0.728 -0.758; H 0.045 0.304 1.037; C -0.340 -1.292 -0.366; C -0.380 -1.664 -1.700; H -0.136 -0.946 -2.467; H -0.634 -2.672 -2.002; N -0.594 -2.244 0.623; H -0.911 -1.863 1.499; H -1.173 -3.012 0.326"}}, {"species": "CH2CCH2", "spin_in_ωB97M-V": "singlet", "in_PBE0-D3(BJ)": {"bond_lengths_Å": {"C–H": [1.08], "C–C": [1.3]}, "atoms_Å": "C 0.000 0.000 0.000; H -0.101 0.753 0.773; H -0.840 -0.154 -0.668; C 1.090 -0.696 -0.121; C 2.181 -1.391 -0.241; H 2.994 -1.053 -0.872; H 2.307 -2.331 0.285"}}, {"species": "NH3", "spin_in_ωB97M-V": "singlet", "in_PBE0-D3(BJ)": {"bond_lengths_Å": {"N–H": [1.01]}, "atoms_Å": "N 0.000 0.000 0.000; H 0.596 0.216 -0.789; H -0.093 -1.007 0.032; H -0.916 0.374 -0.212"}}, {"species": "CH3CCH", "spin_in_ωB97M-V": "singlet", "in_PBE0-D3(BJ)": {"bond_lengths_Å": {"C–H": [1.06, 1.09], "C–C": [1.2, 1.45]}, "atoms_Å": "C 0.000 0.000 0.000; H -0.689 0.793 0.166; C 0.777 -0.894 -0.187; C 1.716 -1.974 -0.413; H 1.793 -2.207 -1.477; H 1.401 -2.880 0.109; H 2.712 -1.706 -0.054"}}], "relaxed_again_in_plane_waves": {"method": "From the same search, relaxed in rev-vdW-DF2 with the spin held, and with vibrations by finite differences. Its entropy is harmonic, at 1 bar, with softer modes raised to 50 cm⁻¹.", "species": [{"species": "CH3C(CH2)NH2", "in_rev-vdW-DF2": {"spin": "singlet", "entropy_at_298_K_J_per_mol_K": 293, "wavenumbers_cm⁻¹_(imaginary_as_negative)": "170 338 409 449 484 573 699 764 844 958 992 1030 1110 1321 1367 1399 1429 1442 1599 1656 2930 2978 3049 3062 3156 3441 3542"}}]}, "notes_on_the_results": {"doubts": ["The total lacks CH3C(CH2)NH2 → CH2CCH2 + NH3, which has no rate but may be faster.", "The total lacks CH3C(CH2)NH2 → CH3CCH + NH3, which has no rate but may be faster.", "The DFT code warned of CH2C(CH2)NH2 in CCSD(T) (reference not lowest), so that method's value is less sure."]}, "run_times": ["search over shapes, conformers and spins, with the learned potential OrbMol-v2, 6 runs (4 to 11 atoms): 11 to 28 s each on 4 vCPUs (AMD EPYC).", "rev-vdW-DF2 relaxations and vibrations in plane waves, in the DFT code (11 atoms): 585 s on 8 vCPUs (AMD EPYC).", "single points in four functionals in plane waves, in the DFT code, 8 runs (1 to 11 atoms): 54 to 172 s each on 8 vCPUs (AMD EPYC, Intel Xeon).", "PBE0-D3(BJ) relaxations and vibrations, in the DFT code, 7 runs (1 to 11 atoms): 3 to 46 s each on 4 vCPUs (AMD EPYC).", "single points in four functionals, with PBE0's charges and bond orders, in the DFT code, 7 runs (1 to 11 atoms): 4 to 38 s each on 4 vCPUs (AMD EPYC).", "survey of the ways to fall apart, with the learned potential OrbMol-v2 (11 atoms): 26 s on 4 vCPUs (AMD EPYC).", "CCSD(T) in a triple-zeta basis, and MP2 in a quadruple-zeta one, in the DFT code, 4 runs (10 to 11 atoms): 21 to 94 s each on 8 vCPUs (AMD EPYC).", "CCSD(T) in a triple-zeta basis, and MP2 in a quadruple-zeta one, in the DFT code, 4 runs (1 to 7 atoms): 2 to 9 s each on 4 vCPUs (AMD EPYC).", "search for a saddle point, with the learned potential OrbMol-v2, 2 runs (11 atoms): 154 to 191 s each on 4 vCPUs (AMD EPYC, Intel Xeon)."]}